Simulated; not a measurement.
{"formula": "CaGeN2", "space_group": "I-42d", "property": "second-order optical susceptibility", "method": {"name": "r²SCAN perturbation theory to third order, for the electrons at low frequency with the ions held", "program": "The DFT code, with our own scripts for the figures over directions", "known_error": "In our tests on 17 crystals with gaps over 1.5 eV in r²SCAN, a main entry was typically 15% from the one measured with infrared light and at worst 3 times it, in NaNO₂, and small entries were far rougher."}, "notes": ["The response has local fields but no excitons, and keeps r²SCAN's own gap, which is about 3.3 eV on its k-mesh, though a mesh can miss the band edges.", "d is half of χ⁽²⁾, in Voigt's notation with x, y and z along a, b and c. Symmetry, and Kleinman's at low frequency, gives the entries that aren't listed, and all change sign in the inverted crystal.", "A powder's d is Kurtz and Perry's root mean square over orientations, which ignores phase matching. The largest d is a size, without its sign.", "The remaining notes are on the crystal's structure and ground state.", "A real form can lie above another if it is made at high pressure or temperature. DFT can also misrank two forms, as r²SCAN puts rutile above anatase, and hcp Co above bcc.", "The gap in r²SCAN is typically 20 to 30% too narrow, by our tests."], "caution": "The crystal's structure or ground state is in some doubt; see the notes after the results.", "values": {"powder_d_pm_per_V": 6.94, "largest_d_with_pump_and_harmonic_polarised_alike_pm_per_V": 9.48, "light_polarised_for_that_d": "at θ = 55° from z and φ = 45° from x", "d_pm_per_V": {"d14": 8.21}, "refractive_indices_for_light_polarised": {"across c": 2.301, "along c": 2.23}, "miller_ratio_pm_per_V": 0.094}, "structure": {"cell": {"a": 5.419, "c": 7.157}, "sites": [["Ca", "4a", 0, 0, 0], ["Ge", "4b", 0, 0, 0.5], ["N", "8d", 0.3295, 0.25, 0.125]], "relaxed_in": "r²SCAN", "starting_structure": "a calculated one from the Materials Project"}, "ground_state": {"method": "r²SCAN", "program": "dft", "energy_above_hull_meV_per_atom": 7, "magnetic_order": "none"}, "notes_on_the_results": {"notes": ["Miller's ratio is the powder's d over the cube of the mean linear susceptibility. The run bounds its own numerical error at 0.01 pm/V in an entry of d.", "The remaining notes are on the crystal's structure and ground state.", "The crystal lies 7 meV per atom above another structure of this formula, one from our own calculations in space group Pca2_1."]}, "run_times": {"this_property": ["r²SCAN DFPT Raman tensors and χ⁽²⁾ with their ground state (8 atoms, 3×3×3 k-mesh, 5×5×5 k-mesh for the density and further k-points of its own for the field's response): 21 s on 16 vCPUs (AMD EPYC)."]}}